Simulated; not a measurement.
{"formula": "HfTiInN", "space_group": "P-3m1", "property": "orbital make-up of the electronic states", "method": {"name": "r²SCAN, with Löwdin's projections of the states", "program": "our DFT code", "known_error": "In our tests on 61 crystals, our DFT code and VASP agreed within 0.05 eV on a centre and 1 point on a share nine times in ten, but another choice of orbitals often changes a share by 10 to 60% of itself, and typically moves a centre by 0.1 eV, or by 0.3 for an early metal's d and 0.7 for a metal's p."}, "notes": ["Our DFT code projects the states on free atoms' orbitals, made orthogonal by Löwdin's method, and our own script averages over energy, so counts and shares are approximate.", "A shell's centre is the mean energy of the middle 80% of its filled states, over all its element's atoms, and its marks are the means around their 10% and 90% points. Its count includes its share of the bonds, so a formally empty shell has one too.", "What a shell has below the lowest energy that is counted, as in the 2s bands of N, O and F, is left out, so its count can be short.", "Energies are from the Fermi level, and states are counted down to −12 eV, or −17 for In 5s. A shell may have gaps between its marks, so its centre is a mean and needn't be a level. Weight in a distant band can pull a mark far out, and the centre too.", "Densities of states are of both spins, and are converged to about 5%, except beside narrow peaks and in dips. Those at the Fermi level are averaged over about 0.1 eV, so beside a steep edge they take in its tail.", "The rest of the states lies in shells that aren't named, such as most elements' outer s, or in no orbital, as between the atoms. Most metals' empty p shells aren't projected on, so their neighbours' counts and shares take in part of that weight.", "These states are calculated without spin–orbit coupling, which would split Hf 5d and In 5p."], "structure": {"cell": {"a": 3.164, "c": 14.38}, "sites": [["Hf", "2d", "1/3", "2/3", 0.089], ["Ti", "2d", "1/3", "2/3", 0.4261], ["In", "2d", "1/3", "2/3", 0.7377], ["N", "1a", 0, 0, 0], ["N", "1b", 0, 0, 0.5]], "relaxed_in": "r²SCAN", "starting_structure": "a calculated one, made by putting other elements into a structure from the Materials Project or the Crystallography Open Database and relaxing it with the learned potential PET-OMat"}, "values": {"filled_shells": {"Hf 5d": {"electrons_per_atom": 2.8, "centre_eV": -3.02, "lower_mark_eV": -6.7, "upper_mark_eV": -0.5}, "Ti 3d": {"electrons_per_atom": 2.7, "centre_eV": -2.48, "lower_mark_eV": -5.9, "upper_mark_eV": -0.4}, "In 5s": {"electrons_per_atom": 1.1, "centre_eV": -5.92, "lower_mark_eV": -9.0, "upper_mark_eV": -2.5}, "In 5p": {"electrons_per_atom": 2.2, "centre_eV": -3.2, "lower_mark_eV": -7.3, "upper_mark_eV": -1.2}, "N 2p": {"electrons_per_atom": 4.1, "centre_eV": -5.75, "lower_mark_eV": -7.0, "upper_mark_eV": -4.7}}, "states_at_the_fermi_level_per_eV_per_atom": 0.41, "mean_states_per_eV_per_atom_in_ranges_from_the_fermi_level": {"−1.5 to 0 eV": 0.39, "−0.3 to 0 eV": 0.42, "0 to 0.3 eV": 0.4, "0 to 1.5 eV": 0.6}, "shares_at_the_fermi_level_percent": {"Ti 3d": 61, "Hf 5d": 24, "In 5p": 8, "N 2p": 2, "In 5s": 1, "the rest": 4}, "states_at_the_fermi_level_per_eV_per_atom_of_its_element": {"Hf 5d": 0.4, "Ti 3d": 1.01, "In 5s": 0.013, "In 5p": 0.13, "N 2p": 0.041}}, "ground_state": {"method": "r²SCAN", "program": "our DFT code", "energy_above_hull_meV_per_atom": 15, "magnetic_order": "none"}, "notes_on_the_results": {"notes": ["Within 1.5 eV of the Fermi level the density of states, per eV and atom and averaged over about 0.1 eV, is highest (0.84) at +1.20 eV. Within 1.5 eV of the Fermi level it is lowest (0.26) at −0.50 eV."]}, "run_times": {"this_property": ["Our DFT code, r²SCAN single point with density of states (8 atoms, 507 k-points, 2,880-point k-mesh for the density of states): 18 s on 16 vCPUs (AMD EPYC)."]}}